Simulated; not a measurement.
{"formula": "Ti2ZnN", "space_group": "Cmcm", "property": "orbital make-up of the electronic states", "method": {"name": "r²SCAN, with Löwdin's projections of the states", "program": "our DFT code", "known_error": "In our tests on 61 crystals, our DFT code and VASP agreed within 0.05 eV on a centre and 1 point on a share nine times in ten, but another choice of orbitals often changes a share by 10 to 60% of itself, and typically moves a centre by 0.1 eV, or by 0.3 for an early metal's d and 0.7 for a metal's p."}, "notes": ["Our DFT code projects the states on free atoms' orbitals, made orthogonal by Löwdin's method, and our own script averages over energy, so counts and shares are approximate.", "A shell's centre is the mean energy of the middle 80% of its filled states, over all its element's atoms, and its marks are the means around their 10% and 90% points. Its count includes its share of the bonds, so a formally empty shell has one too.", "What a shell has below the lowest energy that is counted, as in the 2s bands of N, O and F, is left out, so its count can be short.", "In our tests against measurement (in arXiv:1505.05245 and arXiv:2007.11150), r²SCAN put the d states of Zn and Cd 1.6 to 3.2 eV too high.", "Energies are from the Fermi level, and states are counted down to −12 eV, or −17 for Zn 3d. A shell may have gaps between its marks, so its centre is a mean and needn't be a level. Weight in a distant band can pull a mark far out, and the centre too.", "Densities of states are of both spins, and are converged to about 5%, except beside narrow peaks and in dips. Those at the Fermi level are averaged over about 0.1 eV, so beside a steep edge they take in its tail.", "The rest of the states lies in shells that aren't named, such as most elements' outer s, or in no orbital, as between the atoms. Most metals' empty p shells aren't projected on, so their neighbours' counts and shares take in part of that weight."], "values": {"filled_shells": {"Ti 3d": {"electrons_per_atom": 2.8, "centre_eV": -2.43, "lower_mark_eV": -6.1, "upper_mark_eV": -0.4}, "Zn 3d": {"electrons_per_atom": 9.9, "centre_eV": -7.33, "lower_mark_eV": -7.8, "upper_mark_eV": -6.9}, "N 2p": {"electrons_per_atom": 4.1, "centre_eV": -5.6, "lower_mark_eV": -6.9, "upper_mark_eV": -4.5}}, "states_at_the_fermi_level_per_eV_per_atom": 0.52, "mean_states_per_eV_per_atom_in_ranges_from_the_fermi_level": {"−1.5 to 0 eV": 0.54, "−0.3 to 0 eV": 0.54, "0 to 0.3 eV": 0.51, "0 to 1.5 eV": 0.65}, "shares_at_the_fermi_level_percent": {"Ti 3d": 87, "N 2p": 2, "Zn 3d": 1, "the rest": 10}, "states_at_the_fermi_level_per_eV_per_atom_of_its_element": {"Ti 3d": 0.91, "Zn 3d": 0.02, "N 2p": 0.047}}, "structure": {"cell": {"a": 2.992, "b": 16.233, "c": 4.145}, "sites": [["Ti", "4c", 0, 0.1121, 0.25], ["Ti", "4c", 0, 0.2888, 0.25], ["Zn", "4c", 0, 0.4597, 0.25], ["N", "4c", 0, 0.6997, 0.25]], "relaxed_in": "r²SCAN", "starting_structure": "a calculated one from the Materials Project"}, "ground_state": {"method": "r²SCAN", "program": "our DFT code", "energy_above_hull_meV_per_atom": 0, "magnetic_order": "none"}, "notes_on_the_results": {"notes": ["Within 1.5 eV of the Fermi level the density of states, per eV and atom and averaged over about 0.1 eV, is highest (0.93) at the lower end of that range. Within 1.5 eV of the Fermi level it is lowest (0.34) at −0.50 eV."]}, "run_times": {"this_property": ["Our DFT code, r²SCAN single point with density of states (8 atoms, 1,296 k-points, 7,744-point k-mesh for the density of states): 32 s on 16 vCPUs (AMD EPYC)."]}}